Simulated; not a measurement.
{"formula": "TiGeTe6", "space_group": "C2/m", "property": "Seebeck coefficient against doping and temperature", "of": {"carriers": "holes"}, "method": {"name": "Boltzmann equation at a constant relaxation time, on HSE06's bands with spin–orbit coupling, as our own script fitted them to its levels and r²SCAN's", "program": "The DFT code and BoltzTraP2 26.3.1", "known_error": "In our tests on 16 doped crystals with gaps under 1 eV in r²SCAN, it missed 66 measured coefficients by 20 μV/K in the median, and nine in ten by under 70. Our checks add no k-points between the lines that a note describes, so a value can occasionally be off by several times what they show, above all where many bands cross near an edge, as in a supercell."}, "notes": ["The undoped values hang on the gap, and the coefficient above all on the assumption that electrons and holes have the same relaxation time. At 300 K they hold only for a perfect crystal, since a real one's defects can outnumber so few carriers.", "Each mass is that of one parabolic band with as many holes and the same conductivity or Seebeck coefficient. Those are of the holes alone, and count the undoped crystal's own among them. The Seebeck mass is null where no such band was found.", "While one sign of carrier conducts, the coefficient depends on how the relaxation time changes with energy, and not on its length. The second set of values has scattering in proportion to the density of states, which in doped crystals missed measurements by more, nearly always falling short, and sometimes had the wrong sign.", "The highest power factor is sought among the dopings of 10¹⁷ to 10²¹ per cm³ that give the coefficient the carriers' own sign, and leave the Fermi level within 0.5 eV of the gap.", "Doping only moves the Fermi level in the static crystal's bands, which is crude at 10²¹ per cm³. Phonon drag and polarons are left out, and whether the crystal can be so doped or so heated isn't calculated."], "caution": "Some of these results are doubtful; see the notes after them.", "structure": {"cell": {"a": 14.289, "b": 3.916, "c": 17.631, "beta": 104.96}, "sites": [["Ti", "4i", 0.2357, 0, 0.2598], ["Ge", "4i", 0.2203, 0, 0.4066], ["Te", "4i", 0.0893, 0, 0.1163], ["Te", "4i", 0.1281, 0, 0.6545], ["Te", "4i", 0.1831, 0, 0.8202], ["Te", "4i", 0.3456, 0, 0.9812], ["Te", "4i", 0.3746, 0, 0.5361], ["Te", "4i", 0.4149, 0, 0.7459]], "relaxed_in": "r²SCAN+rVV10", "starting_structure": "a calculated one from the Materials Project"}, "values": {"net_doping_per_cm3": [1e+18, 1e+19, 1e+20, 1e+21], "seebeck_coefficient_microvolt_per_K": {"300 K": [499, 306, 138, -1], "600 K": [306, 380, 192, 18], "900 K": [29, 205, 220, 44]}, "seebeck_coefficient_with_scattering_by_density_of_states_microvolt_per_K": {"300 K": [421, 230, 86, 8], "600 K": [229, 320, 144, 3], "900 K": [46, 186, 180, 13]}, "seebeck_coefficient_by_axis_microvolt_per_K": {"best conducting": {"300 K": [483, 291, 128, 9], "600 K": [354, 369, 181, 32], "900 K": [null, 229, 207, 60]}, "second": {"300 K": [531, 336, 152, -13], "600 K": [270, 397, 206, -4], "900 K": [3, 194, 234, 15]}, "third": {"300 K": [507, 311, 132, 26], "600 K": [-18, 375, 203, 98], "900 K": [-210, 0, 255, 143]}}, "conductivity_over_relaxation_time_1e18_per_ohm_m_s": {"300 K": [0.083, 0.83, 8.2, 34], "600 K": [0.12, 0.74, 7.0, 33], "900 K": [0.84, 1.0, 5.7, 31]}, "conductivity_over_relaxation_time_by_axis_1e18_per_ohm_m_s": {"best conducting": {"300 K": [0.16, 1.6, 15, 53], "600 K": [0.2, 1.3, 12, 50], "900 K": [1.2, 1.6, 9.2, 47]}, "second": {"300 K": [0.08, 0.82, 9.6, 48], "600 K": [0.15, 0.87, 8.6, 45], "900 K": [1.1, 1.4, 7.5, 40]}, "third": {"300 K": [0.0058, 0.059, 0.59, 2.9], "600 K": [0.013, 0.054, 0.5, 3.5], "900 K": [0.13, 0.12, 0.47, 4.2]}}, "undoped_seebeck_coefficient_microvolt_per_K": {"300 K": -81, "600 K": -12, "900 K": 3}, "undoped_seebeck_coefficient_with_scattering_by_density_of_states_microvolt_per_K": {"300 K": -334, "600 K": -57, "900 K": 25}, "undoped_seebeck_coefficient_by_axis_microvolt_per_K": {"best conducting": {"300 K": 119, "600 K": 79, "900 K": null}, "second": {"300 K": -273, "600 K": -78, "900 K": -23}, "third": {"300 K": -593, "600 K": -338, "900 K": -230}}, "undoped_conductivity_over_relaxation_time_1e18_per_ohm_m_s": {"300 K": 0.00029, "600 K": 0.098, "900 K": 0.83}, "undoped_conductivity_over_relaxation_time_by_axis_1e18_per_ohm_m_s": {"best conducting": {"300 K": 0.00046, "600 K": 0.15, "900 K": 1.2}, "second": {"300 K": 0.00035, "600 K": 0.13, "900 K": 1.1}, "third": {"300 K": 4.8e-05, "600 K": 0.016, "900 K": 0.13}}, "undoped_carriers_of_each_sign_per_cm3": {"300 K": 1600000000000000.0, "600 K": 6.6e+17, "900 K": 7.3e+18}, "fermi_level_below_the_valence_band_top_eV": {"300 K": [-0.08, -0.02, 0.07, 0.28], "600 K": [-0.21, -0.1, 0.03, 0.28], "900 K": [-0.23, -0.19, -0.02, 0.27]}, "conductivity_mass_in_electron_masses": {"300 K": [0.34, 0.34, 0.34, 0.82], "600 K": [0.38, 0.39, 0.41, 0.85], "900 K": [0.47, 0.47, 0.5, 0.92]}, "seebeck_mass_in_electron_masses": {"300 K": [1.0, 1.1, 1.2, null], "600 K": [1.0, 1.0, 0.97, 0.3], "900 K": [0.89, 0.89, 0.85, 0.5]}, "highest_power_factor_over_relaxation_time_1e10_W_per_m_K2_s": {"300 K": 16, "600 K": 26, "900 K": 29}, "doping_at_that_power_factor_per_cm3": {"300 K": 1e+20, "600 K": 1e+20, "900 K": 2e+20}, "seebeck_coefficient_at_that_power_factor_microvolt_per_K": {"300 K": 140, "600 K": 179, "900 K": 184}, "gap_of_these_bands_eV": 0.48}, "ground_state": {"method": "r²SCAN+rVV10", "program": "dft", "energy_above_hull_meV_per_atom": 0, "magnetic_order": "none"}, "notes_on_the_results": {"notes": ["The bands are r²SCAN's, corrected by a fit to HSE06's own levels at 48 k-points. Near the edges the fit misses a point that is left out of it by about 8 meV, on average.", "The bands have a gap of 0.48 eV, against a gap of 0.34 eV in r²SCAN with spin–orbit coupling.", "The sums count the calculated bands' states within 1.2 eV of the band edges, with BoltzTraP2's limit on the Fermi function's argument (fd._FD_XMAX) set to 60. For the second set, our script finds the mean squared velocity at each energy in bins of 0.005 meV, on up to eight randomly shifted k-meshes.", "BoltzTraP2 interpolated the bands from 1,983 k-points that symmetry leaves distinct, and misses further points near the edges by about 2 meV. The crystal's lattice planes lie up to 17.0 Å apart, so each k-point near a band edge was put on a line of 16 across the zone, at right angles to those planes. As a check, the sums were repeated with lines of half as many, and with a Fourier series that is smoother from one line to the next, each time with other random shifts. That changes the given tables of Seebeck coefficients and conductivities by 5% or less, with a coefficient's size taken as at least 86 μV/K and at most 500. Any that it changes by over 5%, or doesn't give, is null, as is an axis's coefficient wherever its conductivity is. So is any mass or power factor that rests on one, or itself changes by over 10%, or whose best doping isn't settled.", "The undoped crystal's own electrons and holes change the coefficient by 10 μV/K or more up to 10¹⁸ per cm³ at 600 K and up to 10¹⁹ at 900 K, and the second set's often at heavier doping and lower temperature too. Those values hang on the gap, and on giving electrons and holes the same relaxation time.", "The values without an axis are for grains of all orientations side by side. In so low a symmetry the axes are the conductivity's principal ones, which are found anew at each doping and temperature. It can conduct under 5% as well along the third as it does at best, so the coefficient there is of little use, and a few carriers of the other sign can set it.", "The remaining notes are on the crystal's structure and ground state.", "In r²SCAN+rVV10, a gap as narrow as this crystal's is often half the real one, or less."]}, "run_times": {"this_property": ["r²SCAN single point (16 atoms, 24 k-points): 12 s on 4 vCPUs (AMD EPYC).", "r²SCAN single point (16 atoms, 90 k-points): 7 s on 16 vCPUs (AMD EPYC).", "r²SCAN single point with band energies, 4 runs (16 atoms, 60 k-points): from 11 s (bands at 11 k-points) to 37 s (bands at 88 k-points) on 16 vCPUs (AMD EPYC), summing to 91 s.", "r²SCAN+SOC single point with band energies, 13 runs (16 atoms, 48 k-points): from 27 s (bands at 6 k-points) to 97 s (bands at 58 k-points) on 16 vCPUs (AMD EPYC), summing to 13 min.", "Gaussian-process model of a hybrid's correction to the bands, 4 runs: 3 to 4 s each on 4 vCPUs (AMD EPYC), summing to 14 s.", "HSE06+SOC single point with band energies, 7 runs (16 atoms, 12 k-points, bands at 6 k-points, light settings): 1.9 to 2.5 min each on 32 vCPUs (AMD EPYC), summing to 15 min.", "r²SCAN+SOC single point with band energies, 25 runs (16 atoms, 48 k-points): from 63 s (bands at 61 k-points) to 9.4 min (bands at 60 k-points) on 16 vCPUs (Intel Xeon), summing to 90 min.", "BoltzTraP2, band interpolation and Boltzmann transport, 3 runs (16 atoms, 14 bands): from 69 s to 2.5 min (both of those: 1,983 irreducible k-points) on 4 vCPUs (AMD EPYC), summing to 5.3 min.", "Together these used 36 vCPU-hours."]}}